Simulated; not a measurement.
{"formula": "Sn2OBrF", "space_group": "Cmme", "property": "relaxed structure and formation energy", "method": {"name": "r²SCAN", "program": "our DFT code", "known_error": "On oxides and halides in our tests, it missed measured formation enthalpies by 0.07 eV per atom and volumes by 1% on average. Its competing phases and elements may have used any of our builds. Put on one zero, their energies agreed within 0.13 meV per atom in nine of ten, but about one magnetic run in fifty ended in another state."}, "notes": ["A learned potential took the relaxation's first steps, and DFT finished it. No distortion of lower symmetry was looked for, except any that an order of spins or orbitals brings, so the crystal may be unstable against one.", "The values with spin–orbit coupling rest on a further run, with no atom moved. All the others leave it out. In our tests on six compounds, our DFT code and VASP differed by 0.01 eV per atom on average in the coupling's effect on the formation energy.", "The hull is built from a list of measured and predicted phases of these elements, in the same method. Most of those were relaxed by a learned potential and then loosely by DFT, which in a few left the potential's cell as it was.", "Our list of phases has no other structure of this formula, so none was compared.", "The gap in r²SCAN is typically 20 to 30% too narrow, by our tests."], "structure": {"cell": {"a": 5.684, "b": 12.614, "c": 5.716}, "sites": [["Sn", "8m", 0, 0.0982, 0.2163], ["O", "4a", 0.25, 0, 0], ["Br", "4g", 0, 0.25, 0.7712], ["F", "4b", 0.25, 0, 0.5]], "relaxed_in": "r²SCAN", "before_relaxation": {"source": "a calculated one, made by putting other elements into a structure from the Materials Project or the Crystallography Open Database and relaxing it with the learned potential PET-OMat", "space_group": "Cmme", "cell": {"a": 5.744, "b": 12.722, "c": 5.803}, "sites": [["Sn", "8m", 0, 0.0988, 0.2154], ["O", "4a", 0.25, 0, 0], ["Br", "4g", 0, 0.25, 0.7731], ["F", "4b", 0.25, 0, 0.5]]}}, "values": {"formation_energy_eV_per_atom": -1.509, "energy_above_hull_meV_per_atom": 34, "cohesive_energy_eV_per_atom": 3.82, "band_gap_eV": 1.97, "gap_is_direct": false, "least_direct_gap_eV": 2.23, "density_g_per_cm3": 5.71, "volume_Å3_per_atom": 20.49, "magnetic_order": "none", "formation_energy_with_spin_orbit_eV_per_atom": -1.495, "band_gap_with_spin_orbit_eV": 1.94, "least_direct_gap_with_spin_orbit_eV": 2.21, "dimensions_of_bonding": 3, "is_polar": false, "nearest_neighbours_Å": {"Sn–O": 2.25, "Sn–F": 2.49, "Sn–Br": 3.18}, "neighbours": {"Sn": "2 O at 2.25 Å (78° apart), 2 F at 2.49 Å, 4 Br (1 at 3.18, 2 at 3.43 and 1 at 3.70 Å) and 1 Sn at 3.50 Å [1 more Br at 4.39 Å]", "O": "4 Sn at 2.25 Å", "Br": "8 Sn (2 at 3.18, 4 at 3.43 and 2 at 3.70 Å)", "F": "4 Sn at 2.49 Å"}, "lowest_mixture_of_other_formulas": [{"formula": "SnBrF", "space_group": "Pnma", "share_of_atoms": 0.6, "formation_energy_eV_per_atom": -1.636, "structure_is_by_analogy": true}, {"formula": "SnO2", "space_group": "P4_2/mnm", "share_of_atoms": 0.3, "formation_energy_eV_per_atom": -1.869, "structure_is_from": "the Materials Project"}, {"formula": "Sn", "share_of_atoms": 0.1}], "energy_above_that_mixture_meV_per_atom": 34}, "notes_on_the_results": {"notes": ["Through its 2 O, 4 Br and 2 F, Sn shares faces with 5 Sn, edges with 8 Sn, and corners with 8 Sn.", "The formation energy is relative to grey Sn, O₂ molecules, solid Br₂ and F₂ molecules.", "No moments survive from a start with parallel spins.", "The band gap is indirect, from a point near k = (0.56, 0.04, 0.5) to Γ. The least direct gap lies at Γ. Here k is in the reciprocal axes of the conventional cell."]}, "run_times": {"relaxation_and_ground_state": ["The learned potential PET-MAD, first guess at the structure, which DFT may not use (10 atoms): 9 s on 4 vCPUs (AMD EPYC).", "Our DFT code, r²SCAN single point, 2 runs (10 atoms): 8 s (36 k-points) and 15 s (48 k-points, spin-polarised) on 4 vCPUs (Intel Xeon).", "Our DFT code, r²SCAN relaxation (10 atoms, 48 k-points, 7 steps): 18 s on 4 vCPUs (Intel Xeon).", "Our DFT code, r²SCAN relaxation (10 atoms, 200 k-points, 2 steps): 10 s on 16 vCPUs (Intel Xeon).", "Our DFT code, r²SCAN single point with band energies, 3 runs (10 atoms, 48 k-points): from 10 s (bands at 10 k-points) to 23 s (bands at 77 k-points) on 4 vCPUs (Intel Xeon), summing to 44 s.", "Our DFT code, r²SCAN+SOC single point with band energies (10 atoms, 36 k-points, bands at 10 k-points): 13 s on 16 vCPUs (Intel Xeon).", "Together these used 12 vCPU-minutes."]}}